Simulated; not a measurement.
{"formula": "Pt3Bi2Se2", "space_group": "I2_13", "property": "plasma frequency and Fermi velocity", "method": {"name": "r²SCAN", "program": "The DFT code and BoltzTraP2 26.3.1", "known_error": "In our tests on 28 metals, its plasma frequencies missed the measured ones by 13% in the median and were mostly too high, most of all in the magnets Fe and FeSn, at 1.7 and 2.6 times the measured."}, "notes": ["BoltzTraP2 interpolated the bands from 45 irreducible k-points. The sums over the Fermi surface are at 300 K, without spin–orbit coupling. The plasma frequency is Drude's, unscreened. All electrons are taken to have one mean free path λ, which isn't calculated. Correlations that make electrons heavier are left out."], "values": {"plasma_frequency_eV": 3.19, "rms_fermi_velocity_1e5_m_per_s": 6.37, "resistivity_times_mean_free_path_1e-16_ohm_m2": 32.7}, "structure": {"cell": {"a": 8.608}, "sites": [["Pt", "12b", 0.2969, 0, 0.25], ["Bi", "8a", 0.0173, 0.0173, 0.0173], ["Se", "8a", 0.2821, 0.2821, 0.2821]], "relaxed_in": "r²SCAN", "starting_structure": "a calculated one from the Materials Project"}, "ground_state": {"method": "r²SCAN", "program": "dft", "energy_above_hull_meV_per_atom": 22, "magnetic_order": "none"}, "run_times": {"this_property": ["r²SCAN single point with band energies (14 atoms, 6×6×6 k-mesh, bands at 23 k-points): 30 s on 4 vCPUs (AMD EPYC).", "r²SCAN single point with band energies, 2 runs (14 atoms, 6×6×6 k-mesh): 18 s (bands at 45 k-points) and 54 s (bands at 320 k-points) on 16 vCPUs (AMD EPYC).", "BoltzTraP2, band interpolation and Boltzmann transport, 2 runs (14 atoms, 3 bands): 4 s (45 irreducible k-points) and 5 s (23 irreducible k-points) on 4 vCPUs (AMD EPYC).", "Together these used 22 vCPU-minutes."]}}